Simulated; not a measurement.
{"formula": "KNaBeBr4", "space_group": "P2_1/m", "property": "band gap", "method": {"name": "HSE06, without phonons or spin–orbit coupling, but for the values that name the coupling", "program": "dft"}, "structure": {"cell": {"a": 6.712, "b": 7.104, "c": 8.586, "beta": 108.2}, "sites": [["K", "2e", 0.2351, 0.25, 0.4333], ["Na", "2e", 0.2738, 0.25, 0.9474], ["Be", "2e", 0.7139, 0.25, 0.8135], ["Br", "2e", 0.9013, 0.25, 0.6439], ["Br", "2e", 0.9117, 0.25, 0.0673], ["Br", "4f", 0.4958, 0.5052, 0.2346]], "relaxed_in": "r²SCAN+rVV10", "starting_structure": "a calculated one from the Alexandria database"}, "values": {"band_gap_eV": 5.61, "gap_type": "direct", "valence_top_at": "Γ", "conduction_bottom_at": "Γ", "least_direct_gap_eV": 5.61, "band_gap_with_spin_orbit_eV": 5.53}, "ground_state": {"method": "r²SCAN+rVV10", "program": "dft", "energy_above_hull_meV_per_atom": 3, "band_gap_eV": 5.08, "magnetic_order": "none"}, "notes_on_the_results": {"notes": ["The gap with spin–orbit coupling is HSE06's, less the 0.08 eV that the coupling takes from the gap in r²SCAN on this structure."], "on_the_method": {"known_error": "In our tests on ten ionic halides to which it gave 4 to 6 eV, HSE06 was 1.1 to 2.6 eV narrower than the measured band gap."}}, "run_times": {"this_property": ["HSE06 single point with band energies (14 atoms, 18 k-points, bands at 7 k-points): 14 s on 16 vCPUs (AMD EPYC).", "r²SCAN single point, 2 runs (14 atoms): 8 s (24 k-points) and 13 s (96 k-points) on 4 vCPUs.", "r²SCAN single point with band energies (14 atoms, 24 k-points, bands at 84 k-points): 13 s on 16 vCPUs (Intel Xeon).", "r²SCAN single point with band energies (14 atoms, 24 k-points, bands at 15 k-points): 8 s on 4 vCPUs (AMD EPYC).", "r²SCAN+SOC single point with band energies (14 atoms, 24 k-points, with a search for the band edges over many further k-points): 16 s on 16 vCPUs (Intel Xeon).", "Together these used 13 vCPU-minutes.", "Of these, the runs added for a study of the band edges with spin–orbit coupling (methods run: r²SCAN, r²SCAN+SOC) used 9.7 vCPU-minutes.", "A calculation may also rest on runs that weren't added for it."]}}